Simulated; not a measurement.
{"formula": "La5Bi2O12", "space_group": "C2/m", "property": "surface energy and work function", "of": {"face": "(0 0 1)", "termination": "half a plane of Bi, with 2 O at 0.64 Å beneath it as cut"}, "method": {"name": "r²SCAN on a slab", "program": "dft", "known_error": "In our r²SCAN tests, work functions were 0.2 eV too low on average and up to 0.7 (37 faces of 16 crystals), and five elements' mean surface energies within 21% of measurement; compounds' are untested."}, "notes": ["The surface stress is rough: in our test on one face of a metal, it went from 0.8 to 1.9 N/m with the mesh and the thickness.", "The cut leaves half of one plane on each side, and a face that ends in a whole plane can have very different values.", "The cut breaks 14.2 Bi–O (2.12 to 2.20 Å) and 9.5 La–O (2.61 Å) bonds per nm², for the two new faces together.", "The slab is bare and stoichiometric. A learned potential (PET-OMat) chose its cut and starting positions, from which r²SCAN relaxed it, with its middle held. A reconstruction may have been missed, and no other thickness was tried.", "The values leave out spin–orbit coupling."], "caution": "Some of these results are doubtful; see the notes after them.", "values": {"surface_energy_J_per_m2": 0.48, "work_function_eV": null, "tensile_surface_stress_averaged_over_directions_N_per_m": 4.0, "outer_atoms_move_out_from_slab_middle_A": {"Bi": {"least": -0.38, "greatest": -0.19}}}, "structure": {"cell": {"a": 13.191, "b": 6.405, "c": 7.855, "beta": 107.38}, "sites": [["La", "2a", 0, 0, 0], ["La", "4i", 0.2997, 0, 0.1352], ["La", "4i", 0.3033, 0, 0.6706], ["Bi", "4h", 0, 0.2451, 0.5], ["O", "4i", 0.001, 0, 0.6882], ["O", "4i", 0.4987, 0, 0.6871], ["O", "8j", 0.1552, 0.2475, 0.0755], ["O", "8j", 0.1676, 0.2694, 0.585]], "relaxed_in": "r²SCAN", "starting_structure": "a calculated one from the Alexandria database", "slab": {"atoms": 76, "thickness_A": 15.0, "surface_cell": {"a": 7.33, "b": 11.65, "gamma": 98.6}}}, "ground_state": {"method": "r²SCAN", "program": "dft", "energy_above_hull_meV_per_atom": 83, "magnetic_order": "none"}, "notes_on_the_results": {"notes": ["The crystal has next to no gap, but the slab has one of 0.52 eV, and its Fermi level is taken at the middle of that. So its levels are unreliable, and aren't given as values.", "By its gap, even the slab's middle seems to have lost the crystal's carriers. So the surface energy and stress may depend on the slab's thickness, and needn't be a thick crystal's.", "Relaxing forms new O–O bonds of 1.48 Å.", "It moves O atoms by up to 2.2 Å, so the values are of a face that has rearranged, and may no longer end as it was cut.", "Relaxed in a learned potential, the crystal itself gains a little by distorting, which may have lowered this surface energy by up to 0.03 J/m².", "The remaining notes are on the crystal's structure and ground state.", "By the formula's charges, its Bi has a partly filled s shell, so in the real crystal those ions may split into two valences and open a gap. In our tests BaBiO₃, SrBiO₃ and BiO₂ were metals with one Bi site, but had gaps in lower forms with two."]}, "run_times": {"this_property": ["The learned potential PET-OMat, first guess at the structure, which DFT may not use (19 atoms): 9 s on 4 vCPUs (AMD EPYC).", "The learned potential PET-OMat, screening and relaxations of candidate slabs, 4 runs: from 1.8 min (at most 112 atoms, 1 face) to 9.4 min (at most 112 atoms, 14 faces) on 16 vCPUs, summing to 17 min.", "r²SCAN relaxation in a fixed cell, 2 runs (76 atoms, cell with vacuum): 2.2 min (15 k-points, 6 steps) and 3.6 min (20 k-points, 7 steps) on 16 vCPUs (AMD EPYC).", "r²SCAN relaxation in a fixed cell (38 atoms, 25 k-points, cell with vacuum, 7 steps): 6 s on one H100 GPU.", "r²SCAN single point, 2 runs: 6 s (38 atoms, 360 k-points) and 7 s (76 atoms, 40 k-points, cell with vacuum) on one H100 GPU.", "r²SCAN single point, 3 runs: from 76 s (38 atoms, 56 k-points, cell with vacuum) to 2.3 min (38 atoms, 336 k-points) on 16 vCPUs, summing to 5.0 min.", "r²SCAN single point (19 atoms, 672 k-points): 3.1 min on 4 vCPUs (Intel Xeon 6975P-C).", "r²SCAN single point with band energies, 3 runs (cell with vacuum): from 4.0 min (38 atoms, 56 k-points, bands at 20 k-points) to 6.3 min (76 atoms, 28 k-points, bands at 17 k-points) on 16 vCPUs (Intel Xeon), summing to 16 min.", "r²SCAN relaxation in a fixed cell (38 atoms, 30 k-points, cell with vacuum, 7 steps): 94 s on 16 vCPUs (Intel Xeon).", "r²SCAN single point, 2 runs: 70 s (19 atoms, 693 k-points) and 83 s (38 atoms, 63 k-points, cell with vacuum) on 16 vCPUs (Intel Xeon).", "Together these used 13 vCPU-hours and 19 s of an H100.", "These runs were for 4 cuts of its faces together."]}}